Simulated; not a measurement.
{"formula": "RbK3Sb2O5", "space_group": "Cm", "property": "refractive index and optical absorption", "method": {"name": "r²SCAN by independent particles, moved to HSE06's gap, without excitons, local fields, phonons or spin–orbit coupling", "program": "dft", "known_error": "In our tests on 54 crystals with direct gaps over 1.2 eV, it missed the refractive index measured below the gap by 3% on average, while Abbe numbers were about a quarter too high, and absorption near the edge was often only half the measured."}, "notes": ["If p, d or f levels of Sb form a band edge, spin–orbit coupling mixes them, which can brighten a weak or forbidden transition, though not one that parity forbids.", "The remaining notes are on the crystal's structure and ground state.", "The gap in r²SCAN is typically 20 to 30% too narrow, by our tests."], "caution": "Some of these results are doubtful; see the notes after them.", "values": {"refractive_index_at_long_wavelengths": 1.77, "electronic_permittivity": 3.12, "refractive_index_at_589_nm": 1.82, "refractive_index_at_589_nm_by_polarisation": {"at 16° from a": 1.76, "at 24° from c": 1.84, "along b": 1.85}, "birefringence_at_long_wavelengths": 0.074, "birefringence_at_589_nm": 0.087, "abbe_number": 20, "onset_of_direct_absorption_at_1_per_μm_eV": 4.28, "onset_above_band_gap_eV": 0.12, "onset_of_direct_absorption_at_10_per_μm_eV": 4.36, "direct_absorption_at_589_nm_per_μm": 0, "efficiency_of_an_ideal_solar_cell_0.5_μm_thick_by_direct_absorption_percent": 0.0}, "structure": {"cell": {"a": 9.71, "b": 6.525, "c": 7.675, "beta": 98.29}, "sites": [["Rb", "2a", 0, 0, 0], ["K", "2a", 0.0019, 0, 0.507], ["K", "2a", 0.332, 0, 0.3662], ["K", "2a", 0.6592, 0, 0.6406], ["Sb", "2a", 0.3566, 0, 0.8385], ["Sb", "2a", 0.6646, 0, 0.1924], ["O", "2a", 0.5575, 0, 0.9494], ["O", "4b", 0.0794, 0.2756, 0.2961], ["O", "4b", 0.3739, 0.2245, 0.6832]], "relaxed_in": "r²SCAN", "starting_structure": "a calculated one from the Open Quantum Materials Database"}, "ground_state": {"method": "r²SCAN", "program": "dft", "energy_above_hull_meV_per_atom": 16, "magnetic_order": "none"}, "notes_on_the_results": {"notes": ["Every transition is moved up by 0.73 eV, which makes the least direct gap 4.27 eV, as in HSE06. The band gap in HSE06 is 4.16 eV, and without phonons nothing is absorbed between the two.", "The transition across r²SCAN's least direct gap, at Γ, is weak: its Kane energy 2|p|²/m is 0.78 eV, as a mean over polarisations. The first transition at that point whose mean Kane energy is 1 eV or more lies 1.90 eV higher. But absorption is strong just above that gap, so the transition across the least direct gap doesn't describe the edge.", "The polarisations' onsets lie close together: their spread, from where one reaches 1 per μm to where all do, is 0.07 eV.", "Up to 11 eV, the mean ε₂, smoothed by 0.1 eV, has peaks of 3.1 at 4.6 eV, 2.7 at 5.3 eV, 2.8 at 7.7 eV and 3.2 at 8.7 eV.", "The onsets share the error of HSE06's gap. In our tests on crystals other than halides to which it gave 4 to 6 eV, HSE06 missed 14 measured band gaps by 0.4 eV on average, nearly always too narrow, and 28 edges of absorption by as much, either way."]}, "run_times": {"this_property": ["HSE06 single point with band energies (11 atoms, 30 k-points, bands at 6 k-points): 16 s on 16 vCPUs (Intel Xeon).", "r²SCAN single point with independent-particle optics (11 atoms, 72 k-points, 36-point k-mesh for the optics, 94 bands, k·p interpolation between the k-points): 61 s on 4 vCPUs (Intel Xeon).", "r²SCAN single point with independent-particle optics (11 atoms, 72 k-points, 1 k-point for the optics, 24 empty bands): 22 s on 4 vCPUs (Intel Xeon).", "Together these used 9.8 vCPU-minutes."]}}